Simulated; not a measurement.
{"formula": "PtAu5", "space_group": "C2/m", "property": "relaxed structure and formation energy", "method": {"name": "r²SCAN", "program": "dft", "known_error": "On alloys and other crystals with few anions or none in our tests, it missed measured formation enthalpies by 0.05 eV per atom and volumes by 1.5% on average. Its competing phases and elements may have used one too. Put on one zero, their energies agreed within 0.13 meV per atom in nine of ten, but about one magnetic run in fifty ended in another state."}, "notes": ["A learned potential took the relaxation's first steps, and DFT finished it. No distortion of lower symmetry was looked for, except any that an order of spins or orbitals brings, so the crystal may be unstable against one.", "The values with spin–orbit coupling rest on a further run, with no atom moved. All the others leave it out.", "The hull is built from a list of measured and predicted phases of these elements, in the same method. Most of those were relaxed by a learned potential and then loosely by DFT, which in a few left the potential's cell as it was.", "In our tests the cohesive energies of 22 transition metals missed by 0.4 eV per atom on average, and a compound carries its elements' errors in proportion.", "The states at the Fermi level are averaged over about 0.1 eV.", "A label such as Au1 counts that element's sites, in the structure's order.", "The formation energy is relative to fcc Pt and fcc Au."], "caution": "Some of these results are doubtful; see the notes after them.", "structure": {"cell": {"a": 9.529, "b": 2.949, "c": 8.059, "beta": 114.95}, "sites": [["Pt", "2a", 0, 0, 0], ["Au", "2c", 0, 0, 0.5], ["Au", "4i", 0.3323, 0, 0.6708], ["Au", "4i", 0.3362, 0, 0.1637]], "relaxed_in": "r²SCAN", "before_relaxation": {"source": "a calculated one from the Alexandria database", "space_group": "C2/m", "cell": {"a": 9.725, "b": 2.904, "c": 8.284, "beta": 115.34}, "sites": [["Pt", "2a", 0, 0, 0], ["Au", "2c", 0, 0, 0.5], ["Au", "4i", 0.3322, 0, 0.6714], ["Au", "4i", 0.337, 0, 0.1634]]}}, "values": {"formation_energy_eV_per_atom": 0.011, "energy_above_hull_meV_per_atom": 11, "cohesive_energy_eV_per_atom": 3.79, "band_gap_eV": 0.0, "states_at_fermi_level_per_eV_per_atom": 0.31, "unenhanced_sommerfeld_coefficient_mJ_per_K2_per_mol_of_atoms": 0.73, "density_g_per_cm3": 19.09, "volume_Å3_per_atom": 17.11, "magnetic_order": "none", "formation_energy_with_spin_orbit_eV_per_atom": 0.009, "band_gap_with_spin_orbit_eV": 0.0, "states_at_fermi_level_with_spin_orbit_per_eV_per_atom": 0.33, "dimensions_of_bonding": 3, "is_polar": false, "nearest_neighbours_Å": {"Pt–Au": 2.84, "Au–Au": 2.86}, "neighbours": {"Pt": "10 Au (4 at 2.84, 4 at 2.86 and 2 at 2.91 Å) and 2 Pt at 2.95 Å [cuboctahedron]", "Au1": "12 Au at 2.87 to 2.95 Å [cuboctahedron]", "Au2": "2 Pt at 2.86 Å and 10 Au at 2.86 to 2.95 Å [cuboctahedron]", "Au3": "3 Pt (2 at 2.84 and 1 at 2.91 Å) and 9 Au at 2.86 to 2.95 Å [cuboctahedron]"}, "lowest_mixture_of_other_formulas": [{"formula": "Au", "share_of_atoms": 0.833}, {"formula": "Pt", "share_of_atoms": 0.167}], "energy_above_that_mixture_meV_per_atom": 11}, "notes_on_the_results": {"notes": ["Another structure of this formula, one from Alexandria in space group Cmmm, lies 2 meV per atom above the crystal, which counts as a tie, and has nearly the same volume.", "No lower state came from starting with parallel or opposed spins."]}, "run_times": {"relaxation_and_ground_state": ["The learned potential PET-MAD, first guess at the structure, which DFT may not use (6 atoms): 23 s on 4 vCPUs (AMD EPYC).", "r²SCAN single point, 6 runs (6 atoms): from 11 s (120 k-points, spin-polarised) to 35 s (288 k-points, spin-polarised, light settings) on 4 vCPUs, summing to 2.2 min.", "r²SCAN single point, 4 runs (12 atoms, 144 k-points, spin-polarised, light settings): 11 to 15 s each on 16 vCPUs (AMD EPYC), summing to 51 s.", "r²SCAN relaxation, 2 runs (6 atoms): 9 s (432 k-points, 7 steps) and 16 s (972 k-points, 5 steps) on 16 vCPUs (AMD EPYC).", "r²SCAN single point with band energies (6 atoms, 432 k-points, bands at 571 k-points): 10 s on 16 vCPUs (AMD EPYC).", "r²SCAN single point with density of states (6 atoms, 180 k-points, 1,440-point k-mesh for the density of states): 11 s on 16 vCPUs (AMD EPYC).", "r²SCAN+SOC single point with density of states (6 atoms, 180 k-points, 1,440-point k-mesh for the density of states): 26 s on 16 vCPUs (AMD EPYC).", "Together these used 43 vCPU-minutes."]}}